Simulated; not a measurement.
{"formula": "TiAuIn", "space_group": "F-43m", "property": "large polarons", "method": {"name": "r²SCAN, by Fröhlich's model and Feynman's solution of it, from the band masses, the Born charges and the vibrations at Γ", "program": "dft", "known_error": "In our tests on six simple semiconductors and halides, the electrons' coupling lay within 20% of the value that follows from measurements in five (listed by Devreese, arXiv:cond-mat/0004497) and was half of it in CuCl (whose measured phonon we took from memory), and holes, edges of d or f bands and compounds of Pb, Bi or Po weren't tested."}, "notes": ["Spin–orbit coupling is left out. Where an edge is made of the levels of Au or In, other than s levels, it can change that carrier's mass severalfold, and the other values change with the mass.", "Masses are in electron masses, at the polar phonons' energy from each band edge, and α is the Fröhlich coupling. The model leaves out short-range forces, which can trap a carrier whatever its α.", "The remaining notes are on the crystal's structure and ground state.", "In an intermetallic compound, boride, carbide or silicide of a transition metal, the gap in r²SCAN can be too wide as well as too narrow."], "caution": "Some of these results are doubtful; see the notes after them.", "structure": {"cell": {"a": 6.29}, "sites": [["Ti", "4a", 0, 0, 0], ["Au", "4c", 0.25, 0.25, 0.25], ["In", "4b", 0.5, 0.5, 0.5]], "relaxed_in": "r²SCAN", "starting_structure": "a calculated one from the Alexandria database"}, "values": {"electron_frohlich_coupling": 0.122, "electron_polaron_binding_meV": 3.2, "electron_polaron_mass_m_e": 0.73, "hole_frohlich_coupling": 0.207, "hole_polaron_binding_meV": 5.4, "hole_polaron_mass_m_e": 1.7, "mean_longitudinal_polar_phonon_meV": 26}, "ground_state": {"method": "r²SCAN", "program": "dft", "energy_above_hull_meV_per_atom": 4, "magnetic_order": "none"}, "notes_on_the_results": {"notes": ["ε∞ is 24.73 and ε₀ is 29.1, and 1/ε∞ − 1/ε₀, as a mean over directions, is 0.00608. The longitudinal polar modes that screen most lie at about 26 meV.", "Electrons, at X: the conductivity mass is 0.71, and α uses ⟨√m⟩² = 0.76. Summed over the polar modes, α is 0.12, and with a mean phonon of 26 meV the length √(ħ/2mω) is 13.9 Å. The polaron is bound by 3.2 meV, and its mass is 0.73. With the band's anisotropy, the coupling adds to the polaron's mass, to first order, as α = 0.13 would in a round band. By direction and band, the masses run from about 0.52 to 2.1 or more, so one mass stands for them only roughly.", "Holes, at Γ: the conductivity mass is 1.7, and α uses ⟨√m⟩² = 2.2, over 3 bands. Summed over the polar modes, α is 0.21, and with a mean phonon of 26 meV the length √(ħ/2mω) is 8.2 Å. The polaron is bound by 5.4 meV, and its mass is 1.7. By direction and band, the masses run from about 0.35 to 12 or more, so one mass stands for them only roughly.", "Each band within 0.12 eV of an edge is calculated out to 0.4 Å⁻¹ from it, and interpolated smoothly between the calculated directions. The conductivity mass is from the carriers' mean squared speed in those bands, by Boltzmann's weights. Their kT is set to two fifths of the phonons' energy, so that a parabolic band's current would be carried at that energy.", "For the coupling and the range of masses, a band is taken as a parabola in each direction, which understates α and the polaron's mass where it flattens further out. Where it doesn't reach the phonons' energy, the parabola is fitted where it comes nearest to that, and is rough. In the coupling, a split-off band counts by its Boltzmann factor at 300 K, or is left out if it's over 0.04 eV away and flat in some direction. A polaron's mass is the conductivity mass times the factor that Feynman's whole solution gives for the ellipsoid that best fits its band.", "With so narrow a calculated gap, ε∞ and a light band's mass can be far off, and the polarons' values with them.", "The remaining notes are on the crystal's structure and ground state.", "Learned potentials relaxed some other structures of this formula and put them higher, and DFT didn't calculate them, so one may still be lower."]}, "run_times": {"this_property": ["r²SCAN DFPT Γ-point phonons, permittivity and Born charges with their ground state (3 atoms, 7×7×7 k-mesh, further k-points of its own for the field's response): 21 s on 4 vCPUs (Intel Xeon).", "r²SCAN single point with band energies, 2 runs (3 atoms, 7×7×7 k-mesh): 7 s (bands at 56 k-points) and 8 s (bands at 49 k-points) on 4 vCPUs (AMD EPYC).", "r²SCAN single point with band energies (3 atoms, 7×7×7 k-mesh, bands at 169 k-points): 24 s on 4 vCPUs (Intel Xeon).", "Together these used 4.0 vCPU-minutes."]}}